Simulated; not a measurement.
{"material": "GaN with Er on 4.17% of the cation sites, stress-free", "series": ["GaN with 2 X on cation sites, in a cell of 48 formula units, stress-free: the element X changes", "GaN with n Er on cation sites, in a cell of 48 formula units, stress-free: the number n changes"], "method": "Plane-wave PAW DFT in our DFT code, with static nuclei, in a neutral periodic cell of 48 formula units, Ga46Er2N48. Structures were searched with the learned potential PET-MAD, which also proposed the steps, and relaxed on r²SCAN+rVV10's forces at the k-point (¼, ¼, ¼). Values in r²SCAN, PBEsol and LDA are each relaxed again in that functional, on its own lattice, and HSE06's are single points on the r²SCAN+rVV10 structures. Energies, gaps and charges are taken on four k-points that include Γ, after a search for lower electronic states, which also tries spin in the main method, and in the others if the gap is narrow. A gap is between the last filled and the first empty level there, a defect's included. The smooth cutoff is centred at 570 eV, or 510 eV in HSE06. The cell's size and c/a are free, and it keeps its hexagonal shape. The cations are in one fixed quasi-random arrangement. The 4f shell of Er is held in the core. Coordinations are Hoppe's effective ones, with their weighted bond lengths. The dopants' and vacancies' sites aren't searched again in the reversed state, so it can differ in energy. Uniform reversal is a climbing elastic band on which the columns of atoms along c are held in step. The atoms are otherwise free. A barrier is its top over the starting state. That top wasn't tested for a second unstable direction, so a lower way may lie beside it. The polarisation is half the charge that a reversal moves along c, by Berry phases. Those phases, and the images' and the reversed state's energies, are at (¼, ¼, ¼). The steepest slope is the field along c at which the band's own path would run downhill throughout. Nothing is relaxed in a field, so it only estimates the intrinsic coercive field. Real films switch by nuclei and moving walls, at lower fields. The free path holds no atoms, and its barrier depends on the cell's size. It was searched with PET-MAD, on which its way between the saddles rests. The other methods have only the saddle that is highest in the main one.", "known_errors": ["The checks against measurements give mean differences, for r²SCAN+rVV10 unless another method is named. Our marks were set beforehand. A value's is in brackets, and changes between compositions or stresses have to be within 50% of their size, with 80% going the right way.", "The polarisation, against the remanent one of AlScN, AlBN, AlYN, AlGdN, GaScN and ZnMgO films: 7% off on 15 values (mark 10%); the changes are 37% off; 6 of 6 go the right way. This met our marks.", "The steepest slope of a uniform reversal's energy against its polarisation, in stress-free cells, against alloy films' coercive fields: 4.0 times as large on 9 values (mark 50%). This missed our marks. In clamped AlScN it's 6 times. Films switch by nuclei and moving walls.", "That slope's relative changes, against those of coercive fields: the changes are 39% off; 12 of 14 go the right way. This met our marks.", "Barriers have no measured values. Other dopants weren't checked, nor the effects of vacancies.", "VASP's r²SCAN+rVV10 differs by 1% on 6 barriers (of 228 meV per formula unit on average).", "In undoped crystals, on 24 barriers (of 409 meV per formula unit on average), the differences from the RPA are 3% for r²SCAN+rVV10, 4% for r²SCAN, 8% for PBEsol, 4% for LDA and 2% for HSE06.", "The free path is searched twice, the second time harder, and the lower sound one is kept. ", "Our DFT code warns that the Berry phases' mesh is coarse, but 2×2×4 k-points changed 7 polarisations by 0.2% at most.", "Another quasi-random arrangement of the dopants changed 12 uniform barriers by 4% on average, and 19 meV per formula unit at most."], "starting_state": {"r²SCAN+rVV10": {"a_A": 3.201, "c_A": 5.197, "c_over_a": 1.624, "mean_u": 0.3775, "least_and_most_buckling_of_a_column_A": [0.51, 0.67], "volume_per_cation_site_A3": 23.05, "by_element": {"Ga": {"coordination": 4.0, "bond_A": 1.948, "bader_charge_e": 1.66}, "Er": {"coordination": 4.0, "bond_A": 2.174, "bader_charge_e": 1.93}, "N": {"coordination": 3.9, "bond_A": 1.952, "bader_charge_e": -1.67}}}, "gap_eV": {"r²SCAN+rVV10": 2.39, "HSE06": 3.27}}, "uniform_reversal": {"by the layered hexagonal structure": {"motion": "Each buckled layer flattens, and buckles the other way.", "barrier_meV_per_formula_unit": {"r²SCAN+rVV10": 455.2, "r²SCAN": 461.3, "PBEsol": 432.2, "LDA": 448.9, "HSE06": 456.5}, "polarisation_uC_per_cm2": {"r²SCAN+rVV10": 131.4, "r²SCAN": 130.8, "PBEsol": 131.1, "LDA": 133.8}, "steepest_slope_as_a_field_there_and_back_MV_per_cm": {"r²SCAN+rVV10": [38.8, 38.8], "r²SCAN": [37.4, 37.5], "PBEsol": [37.3, 37.4], "LDA": [39.0, 39.1]}, "reversed_state's_energy_meV_per_formula_unit": {"r²SCAN+rVV10": 0.0, "r²SCAN": 0.0, "PBEsol": 0.0, "LDA": 0.0}, "r²SCAN+rVV10": {"anions'_mean_travel_against_the_cations_A": 1.273, "effective_charge_of_an_anion_over_that_travel_e": -2.97, "images": {"charge_switched_uC_per_cm2": [0.0, 6.5, 17.2, 35.1, 61.8, 94.9, 131.4, 167.9, 201.0, 227.8, 245.7, 256.4, 262.9], "energy_meV_per_formula_unit": [0.0, 21.8, 81.7, 174.8, 297.6, 409.9, 455.8, 410.1, 297.8, 174.8, 81.6, 21.8, 0.0], "largest_force_left_eV_per_A": 0.07}}, "top": {"r²SCAN+rVV10": {"a_A": 3.331, "c_A": 4.701, "c_over_a": 1.411, "mean_u": 0.5, "least_and_most_buckling_of_a_column_A": [0.0, 0.0], "volume_per_cation_site_A3": 22.59, "by_element": {"Ga": {"coordination": 3.5, "bond_A": 1.944, "bader_charge_e": 1.7}, "Er": {"coordination": 4.5, "bond_A": 2.198, "bader_charge_e": 1.93}, "N": {"coordination": 3.5, "bond_A": 1.949, "bader_charge_e": -1.71}}}, "gap_eV": {"r²SCAN+rVV10": 1.83, "HSE06": 2.65}}}}, "lowest_free_path_found": {"search": "PET-MAD relaxed 10 paths, towards 1 reversed state. The one that was kept, by its r²SCAN+rVV10 top, began as the route by the layered hexagonal structure, taken by single columns. It has 20 high summits in PET-MAD, of which r²SCAN+rVV10 refined 2.", "barrier_meV_per_formula_unit": {"r²SCAN+rVV10": 113.3, "r²SCAN": 106.5, "PBEsol": 106.1, "LDA": 114.2, "HSE06": 102.6}, "r²SCAN+rVV10": {"barrier_eV_per_cell": 5.44, "barrier_over_the_lowest_uniform_one": 0.25, "columns_at_the_top": {"under a fifth of the way": 13, "on their way": 1, "over four fifths of the way": 10}}, "top": {"r²SCAN+rVV10": {"a_A": 3.21, "c_A": 5.304, "c_over_a": 1.652, "mean_u": 0.4829, "least_and_most_buckling_of_a_column_A": [-0.71, 0.71], "volume_per_cation_site_A3": 23.67, "by_element": {"Ga": {"coordination": 3.9, "bond_A": 1.944, "bader_charge_e": 1.66}, "Er": {"coordination": 4.0, "bond_A": 2.177, "bader_charge_e": 1.94}, "N": {"coordination": 3.9, "bond_A": 1.948, "bader_charge_e": -1.68}}}, "gap_eV": {"r²SCAN+rVV10": 2.17, "HSE06": 3.04}}}, "changes": {"from": "GaN, stress-free", "the barrier to uniform reversal by the layered hexagonal structure, in meV per formula unit": {"r²SCAN+rVV10": -35.0, "r²SCAN": -34.1, "PBEsol": -35.9, "LDA": -38.1, "HSE06": -33.2, "methods_agree_on_the_sign": "yes"}, "the barrier on the lowest free path found, in meV per formula unit": {"r²SCAN+rVV10": -12.9, "r²SCAN": -13.5, "PBEsol": -12.4, "LDA": -12.4, "HSE06": -13.8, "methods_agree_on_the_sign": "yes"}, "the polarisation that reverses by the layered hexagonal structure, in μC/cm²": {"r²SCAN+rVV10": -2.8, "r²SCAN": -2.7, "PBEsol": -2.6, "LDA": -2.8, "methods_agree_on_the_sign": "yes"}}, "r²SCAN+rVV10_structure_at_the_top_by_the_layered_hexagonal_structure": {"cell_A": [[9.993, 0.0, 0.0], [0.0, 11.539, 0.0], [0.0, 0.0, 9.403]], "fractional_positions": {"Ga": "0.0011 0.0010 0.9676; 0.1661 0.2520 0.9675; 0.0032 0.1673 0.2178; 0.1661 0.4194 0.2179; 0.9968 0.0002 0.4710; 0.1639 0.2576 0.4712; 0.0007 0.1670 0.7209; 0.1660 0.4184 0.7207; 0.9993 0.4997 0.9678; 0.1664 0.7486 0.9666; 0.0032 0.6664 0.2178; 0.1641 0.9140 0.2158; 0.9968 0.4993 0.4709; 0.1620 0.7441 0.4719; 0.9989 0.6656 0.7212; 0.1642 0.9147 0.7223; 0.3321 0.0009 0.9678; 0.5000 0.2497 0.9678; 0.3304 0.1702 0.2164; 0.4976 0.4112 0.2178; 0.5024 0.2554 0.4710; 0.3327 0.1703 0.7219; 0.5000 0.4170 0.7210; 0.3335 0.5000 0.9677; 0.4977 0.7505 0.9653; 0.3291 0.6669 0.2184; 0.4980 0.9204 0.2147; 0.3335 0.5005 0.4711; 0.5020 0.7462 0.4741; 0.3328 0.6660 0.7204; 0.5023 0.9161 0.7234; 0.6672 0.0007 0.9684; 0.8339 0.2482 0.9680; 0.6664 0.1662 0.2177; 0.8361 0.4091 0.2175; 0.6709 0.9998 0.4704; 0.8339 0.2473 0.4708; 0.6665 0.1666 0.7211; 0.8339 0.4146 0.7212; 0.6673 0.4963 0.9668; 0.8358 0.7519 0.9664; 0.8380 0.9225 0.2168; 0.6696 0.4965 0.4723; 0.8359 0.7526 0.4729; 0.6679 0.6657 0.7209; 0.8336 0.9180 0.7221", "Er": "0.3325 0.0010 0.4701; 0.6675 0.6657 0.2187", "N": "0.0031 0.0037 0.2149; 0.1658 0.2532 0.2157; 0.0026 0.1665 0.4727; 0.1639 0.4218 0.4667; 0.0007 0.0006 0.7237; 0.1655 0.2527 0.7230; 0.0006 0.1675 0.9661; 0.1671 0.4185 0.9719; 0.9974 0.5002 0.2161; 0.1662 0.7480 0.2157; 0.9969 0.6630 0.4739; 0.1488 0.9058 0.4676; 0.9994 0.4992 0.7227; 0.1659 0.7490 0.7228; 0.9993 0.6661 0.9650; 0.1667 0.9155 0.9707; 0.3302 0.0033 0.2149; 0.4982 0.2467 0.2158; 0.3324 0.1870 0.4728; 0.5018 0.4199 0.4729; 0.3321 0.0004 0.7232; 0.5016 0.2503 0.7229; 0.3323 0.1676 0.9656; 0.4984 0.4164 0.9659; 0.3349 0.5005 0.2218; 0.4826 0.7588 0.2160; 0.3327 0.6672 0.4745; 0.5174 0.9078 0.4728; 0.3329 0.4993 0.7170; 0.5006 0.7489 0.7234; 0.3328 0.6653 0.9642; 0.4994 0.9177 0.9654; 0.6673 0.9994 0.2143; 0.8361 0.2448 0.2220; 0.6650 0.1661 0.4670; 0.8342 0.4134 0.4730; 0.6672 0.0013 0.7245; 0.8329 0.2482 0.7169; 0.6671 0.1674 0.9718; 0.8345 0.4139 0.9658; 0.6675 0.4797 0.2160; 0.8512 0.7608 0.2211; 0.6697 0.6633 0.4738; 0.8338 0.9186 0.4731; 0.6677 0.4991 0.7231; 0.8333 0.7511 0.7181; 0.6679 0.6663 0.9655; 0.8341 0.9177 0.9659"}}, "run_times": ["one route's r²SCAN+rVV10 relaxations and elastic bands in our DFT code, with starts and steps from PET-MAD (96 atoms): 917 s on 4 vCPUs (AMD EPYC).", "a search for paths with PET-MAD, and its r²SCAN+rVV10 saddles in our DFT code (96 atoms): 2,176 s on 8 vCPUs (AMD EPYC).", "a search for paths with PET-MAD, and its r²SCAN+rVV10 saddles in our DFT code (96 atoms): 4,730 s on 16 vCPUs (AMD EPYC).", "r²SCAN+rVV10 single points in our DFT code, with a search for lower electronic states and Bader charges (96 atoms): 565 s on 8 vCPUs (AMD EPYC).", "the phases, bands and saddle relaxed again in r²SCAN, in our DFT code, with steps from PET-MAD (96 atoms): 1,029 s on 4 vCPUs (AMD EPYC).", "r²SCAN single points in our DFT code, with a search for lower electronic states (96 atoms): 235 s on 8 vCPUs (AMD EPYC).", "the phases, bands and saddle relaxed again in PBEsol, in our DFT code, with steps from PET-MAD (96 atoms): 452 s on 4 vCPUs (AMD EPYC).", "PBEsol single points in our DFT code, with a search for lower electronic states (96 atoms): 270 s on 8 vCPUs (AMD EPYC).", "the phases, bands and saddle relaxed again in LDA, in our DFT code, with steps from PET-MAD (96 atoms): 439 s on 4 vCPUs (AMD EPYC).", "LDA single points in our DFT code, with a search for lower electronic states (96 atoms): 311 s on 8 vCPUs (AMD EPYC).", "HSE06 single points in our DFT code, with a search for lower electronic states (96 atoms): 60 s on one H200.", "r²SCAN+rVV10 single points in our DFT code, with a search for lower electronic states and Berry phases (96 atoms): 422 s on 8 vCPUs (AMD EPYC).", "r²SCAN single points in our DFT code, with a search for lower electronic states and Berry phases (96 atoms): 354 s on 8 vCPUs (AMD EPYC).", "PBEsol single points in our DFT code, with a search for lower electronic states and Berry phases (96 atoms): 241 s on 8 vCPUs (AMD EPYC).", "LDA single points in our DFT code, with a search for lower electronic states and Berry phases (96 atoms): 285 s on 8 vCPUs (AMD EPYC)."]}